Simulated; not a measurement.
{"formula": "ZnSiN2", "space_group": "Pna2_1", "property": "point defect", "of": {"defect": "C on N's site", "site": ["N", "4a", 0.1077, 0.1519, 0.4055]}, "method": {"name": "r²SCAN supercell at one k-point, searched from several starting structures in PBEsol, corrected for its size, and set against HSE06's band edges, with the energies of the states that are stable or nearly so from a larger supercell of 160 atoms", "program": "VASP 6.6.1, with our DFT code for the band edges and the permittivity, and pydefect 0.10.1 for the correction", "known_error": "Twenty-four acceptors' levels were 0.26 eV from measured ones on average, and mostly too deep; formation energies were 0.5 eV off for Schottky and Frenkel pairs, nearly all in halides, and a like calculation of neutral oxygen vacancies was 0.8 eV off; those tests had no larger supercell, with which 21 acceptors' error fell from 0.22 to 0.16 eV."}, "notes": ["Each charge's spin was chosen at a k-point that splits degenerate levels, and in PBEsol unless another came close there, so a higher one may be the true one. Only the nearest neighbours are listed, so longer bonds may be left out. An element's sites are numbered in the order in which the structure lists them. HSE06 often makes so wide a gap too narrow, by a few tenths of an eV or, in the widest, by over 2 eV, so levels may lie further from one edge or both than is given, and one just inside the true gap may be missed. The edges' error also passes into the formation energies of charged states, and of those with a shallow or localised carrier.", "The remaining notes are on the crystal's structure and ground state.", "The gap in r²SCAN is typically 20 to 30% too narrow, by our tests."], "caution": "Some of these results are doubtful; see the notes after them.", "structure": {"cell": {"a": 5.235, "b": 6.254, "c": 5.022}, "sites": [["Zn", "4a", 0.0836, 0.1245, 0], ["Si", "4a", 0.0727, 0.6251, 0.001], ["N", "4a", 0.0555, 0.5988, 0.3469], ["N", "4a", 0.1077, 0.1519, 0.4055]], "relaxed_in": "r²SCAN", "starting_structure": "a calculated one from the Materials Project"}, "values": {"host_band_gap_eV": 4.85, "stable_charges": null, "transition_levels": [{"charges": "+1/0", "above_valence_band_eV": null, "below_conduction_band_eV": null}, {"charges": "0/-1", "above_valence_band_eV": 1.86, "below_conduction_band_eV": 2.99}], "formation_energy_with_fermi_level_at_valence_band_top_eV": {"+1": null, "0": 2.57, "-1": 4.43}, "formation_energy_with_fermi_level_in_mid_gap_eV": 2.01, "growth_for_these_energies": {"favours_the_defect": "most", "chemical_potentials_from_elements_at_0_K_eV": {"C": 0.0, "N": -1.31}, "in_equilibrium_with": ["elemental C", "elemental Zn", "solid Si₃N₄ from the Materials Project"]}, "unpaired_electrons": {"+1": 2, "0": 1, "-1": 0}, "capture_of_a_carrier": {"charge_before": 0, "captures": "electron", "zero_phonon_line_eV": 2.99, "relaxation_energy_eV": 0.61, "mean_phonon_energy_meV": 77, "huang_rhys_factor": 8.0, "classical_barrier_to_nonradiative_capture_eV": 2.3, "emission_peak_if_radiative_eV": 2.38, "emission_width_at_300_K_eV": 0.54}}, "ground_state": {"method": "r²SCAN", "program": "our DFT code", "energy_above_hull_meV_per_atom": 0, "magnetic_order": "none"}, "notes_on_the_results": {"notes": ["Charges from +1 to −1 were calculated, in a supercell of 64 atoms whose images lie 9.6 Å apart. There, at one mean-value k-point, away from Γ, VASP relaxed 64 defect structures with PBEsol, and then, with r²SCAN, the best at each charge that the defect held. A relaxation stops, often at its first step in the second functional, once it is predicted to gain under 4 meV more in the first or 8 meV in the second, and that gain is counted. One that runs out of steps may have up to 50 meV left. The size correction (after Kumagai and Oba) uses a static permittivity of 9.0 to 9.8 by axis. Each of two sites of N had its own search through the charges. The numbers here are for the site N2, on which the defect costs least in r²SCAN, to within 0.05 eV, at a charge of 0.", "Aligned by the mean electrostatic potential, HSE06's valence-band top lies 0.70 eV below r²SCAN's, and its conduction-band bottom 0.24 eV above r²SCAN's, whose gap is 3.91 eV with the supercell's settings. Unless it is said below, a deep level stays put while those edges move, so its depth changes by that edge's shift.", "With r²SCAN, VASP also relaxed the states that are stable or nearly so in a larger supercell, of 160 atoms whose images lie 12.5 Å apart, and corrected them likewise. That changed their energies by −0.05 eV at +1, −0.04 eV at 0, −0.05 eV at 0 with the hole trapped and −0.01 eV at −1. The results include those changes, while the structures, the relaxation that follows a capture and any other state's energy are the first cell's. Counting from the valence-band top, the first cell alone gave (+1/0) at 0.81 eV; (0/−1) at 1.83 eV. Not all of that is settled.", "At a charge of −1, it has 2 Si at 1.77 Å and 2 Zn at 1.98 Å, where N had 2 Si at 1.75 Å and 2 Zn at 2.05 Å. At a charge of 0, with one unpaired electron and 45% of the atoms' spin on one C, it has 2 Si at 1.82 Å and 2 Zn at 2.06 Å, where N had 2 Si at 1.75 Å and 2 Zn at 2.05 Å. At a charge of +1, with two unpaired electrons and 43% of the atoms' spin on one C, it has 2 Si at 1.86 Å and 2 Zn at 2.14 Å, where N had 2 Si at 1.75 Å and 2 Zn at 2.05 Å.", "At a charge of 0 the defect can capture an electron from the conduction-band bottom, which frees 2.99 eV. The atoms then move, by 1.2 amu^½ Å in mass-weighted distance, and give 0.61 eV to phonons, so the emission peaks at 2.38 eV. Of that relaxation, 0.23 eV is the correction for the cell's size, mostly for the ions' polarisation beyond it. The motion and its forces are only those within the cell. By the forces that set off that motion, the phonons' mean energy is 77 meV, and so the Huang–Rhys factor is 8.0. That makes the band 0.51 eV wide at half its height in the cold, and 0.54 eV at 300 K. The two states' parabolas cross 2.3 eV up, which is the classical barrier to capture without light. Any error in HSE06's gap passes into these energies. Stiff modes rule the phonons' mean energy, so the Huang–Rhys factor is a lower bound. In our tests in GaN, this method's emission peaks were 0.15 to 0.9 eV too low.", "The levels on the other site are only for information, and are from r²SCAN's energies in the first supercell, counted from HSE06's valence-band top. On N1 it costs 0.16 eV more in mid-gap, and has (+3/+2) at 0.00 eV; (+2/+1) at 0.25 eV; (+1/0) at 0.49 eV; (0/−1) at 2.00 eV.", "This method gives each carrier all of its band edge's move from r²SCAN to HSE06, or none of it, though a carrier may really take a part. Carriers that several atoms near the defect share, or that spread widely only in the larger supercell, are given none, which may leave the calculated state too low at a charge of +1 and 0. So the energy at a charge of +1 turns on that, and isn't settled. That leaves the list of stable charges and the level (+1/0) unsettled.", "These numbers aren't settled, and are only for information. The charges that came out stable are +1, 0 and −1. With the Fermi level at the valence-band top, the formation energy came out at 1.75 eV at a charge of +1. Counted from the valence-band top, the runs put the level (+1/0) at 0.82 eV.", "N₂ is taken as no richer than at 1000 K and 1 bar, and all else is at 0 K. With the Fermi level less than 0.42 eV below the conduction-band bottom its energy is below zero, so it would form until it had pushed the Fermi level back."]}, "run_times": {"this_property": ["Our DFT code, r²SCAN single point (16 atoms, 72 k-points): 8 s on 4 vCPUs (Intel Xeon 6975P-C).", "Our DFT code, HSE06 single point with band energies (16 atoms, 36 k-points, bands at 8 k-points): 66 s on 16 vCPUs (AMD EPYC).", "Our DFT code, r²SCAN single point with band energies (16 atoms, 108 k-points, bands at 4 k-points): 10 s on 4 vCPUs (AMD EPYC).", "Our DFT code, r²SCAN DFPT Γ-point phonons, permittivity and Born charges with their ground state (16 atoms, 72 k-points, further k-points of its own for the field's response): 4 s on one H100 GPU.", "pydefect, finite-size charge corrections, 81 runs: 1 to 3 s each on 4 vCPUs, summing to 3.0 min.", "Its runs, timed or not, include those on the perfect crystal, and any on an element, but not those behind its hull of competing phases."]}}